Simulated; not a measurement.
{"formula": "Hf3ZrO8", "space_group": "P-1", "property": "point defect", "of": {"defect": "interstitial O"}, "method": {"name": "r²SCAN supercell at one k-point, searched from several starting structures in PBEsol, relaxed in VASP, given its energies by single points in our DFT code, corrected for its size, and set against HSE06's band edges", "program": "VASP 6.6.1 for the supercells' structures, with our DFT code for their energies, our DFT code for the band edges and the permittivity, and pydefect 0.10.1 for the correction", "known_error": "This sort of defect wasn't checked systematically, but donors' levels deeper than 0.1 eV were 0.4 eV from measured ones on average, and anion vacancies' 0.6 eV; formation energies were 0.5 eV off for Schottky and Frenkel pairs, nearly all in halides, and a like calculation of neutral oxygen vacancies was 0.8 eV off. All those tests but the oxygen vacancies' had VASP's energies for the supercells, and not our DFT code's. The cells weren't relaxed again in our DFT code, which would usually change the energies only slightly. A capture's relaxation and emission peak are more sensitive to that."}, "notes": ["Charges from +2 to −2 were calculated, in a supercell of 96 atoms whose images lie 10.6 Å apart. There, at one mean-value k-point, away from Γ, VASP relaxed 16 defect structures with PBEsol, and then, with r²SCAN, the best at each charge that the defect held. A relaxation stops, often at its first step in the second functional, once it is predicted to gain under 4 meV more in the first or 8 meV in the second, and that gain is counted. One that runs out of steps may have up to 50 meV left. The size correction (after Kumagai and Oba) uses a static permittivity of 15 to 21 by axis.", "Each charge's spin was chosen in PBEsol, at a k-point that splits degenerate levels, so a higher one may be the true one. Only its likeliest places were calculated, so a lower one may have been missed. Only the nearest neighbours are listed, so longer bonds may be left out. HSE06 often makes so wide a gap too narrow, by a few tenths of an eV or, in the widest, by over 2 eV, so levels may lie further from one edge or both than is given, and one just inside the true gap may be missed. The edges' error also passes into the formation energies of charged states, and of those with a shallow or localised carrier.", "The remaining notes are on the crystal's structure and ground state.", "The gap in r²SCAN is typically 20 to 30% too narrow, by our tests."], "values": {"host_band_gap_eV": 5.51, "stable_charges": [2, 1, 0, -2], "transition_levels": [{"charges": "+2/+1", "above_valence_band_eV": 0.72, "below_conduction_band_eV": 4.79}, {"charges": "+1/0", "above_valence_band_eV": 0.99, "below_conduction_band_eV": 4.53}, {"charges": "0/-2", "above_valence_band_eV": 2.31, "below_conduction_band_eV": 3.21}], "formation_energy_with_fermi_level_at_valence_band_top_eV": {"+2": 1.05, "+1": 1.77, "0": 2.75, "-1": 5.38, "-2": 7.36}, "formation_energy_with_fermi_level_in_mid_gap_eV": 1.85, "growth_for_these_energies": {"favours_the_defect": "most", "chemical_potentials_from_elements_at_0_K_eV": {"O": -1.1}, "in_equilibrium_with": ["O₂ gas at 1000 K and 1 bar"]}, "opposite_growth": {"chemical_potentials_from_elements_at_0_K_eV": {"O": -5.42}, "in_equilibrium_with": ["solid HfO₂ from the Materials Project", "solid ZrO (structure by analogy)"], "adds_to_formation_energy_eV": 4.32}, "unpaired_electrons": {"+2": 0, "+1": 1, "0": 0, "-2": 0}, "capture_of_a_carrier": {"charge_before": 0, "captures": "electron", "zero_phonon_line_eV": 2.89, "relaxation_energy_eV": null, "mean_phonon_energy_meV": null, "huang_rhys_factor": null, "classical_barrier_to_nonradiative_capture_eV": null, "emission_peak_if_radiative_eV": null, "emission_width_at_300_K_eV": null}}, "structure": {"cell": {"a": 5.124, "b": 5.304, "c": 10.385, "alpha": 89.94, "beta": 89.92, "gamma": 80.54}, "sites": [["Hf", "2i", 0.2232, 0.2082, 0.4791], ["Hf", "2i", 0.2236, 0.2084, 0.9794], ["Hf", "2i", 0.2244, 0.7089, 0.7712], ["Zr", "2i", 0.224, 0.7088, 0.2711], ["O", "2i", 0.0497, 0.9791, 0.1281], ["O", "2i", 0.0504, 0.4769, 0.1206], ["O", "2i", 0.0526, 0.9777, 0.6284], ["O", "2i", 0.0536, 0.4797, 0.6207], ["O", "2i", 0.4289, 0.3458, 0.8335], ["O", "2i", 0.4303, 0.342, 0.3333], ["O", "2i", 0.4306, 0.844, 0.4175], ["O", "2i", 0.4314, 0.8451, 0.9164]], "relaxed_in": "r²SCAN", "starting_structure": "an ordered model of a disordered alloy, made by putting other elements into a structure from the Materials Project or the Crystallography Open Database and relaxing it with the learned potential PET-OMat"}, "ground_state": {"method": "r²SCAN", "program": "our DFT code", "energy_above_hull_meV_per_atom": 0, "magnetic_order": "none"}, "notes_on_the_results": {"notes": ["Aligned by the mean electrostatic potential, HSE06's valence-band top lies 0.69 eV below r²SCAN's, and its conduction-band bottom 0.42 eV above r²SCAN's, whose gap is 4.40 eV with the supercell's settings. These values leave out spin–orbit coupling, which hardly changes the ground state's gap. Unless it is said below, a deep level stays put while those edges move, so its depth changes by that edge's shift.", "The formation energies and levels are from single points in our DFT code with r²SCAN, at the same k-point, on the structures that VASP relaxed: the perfect cell's and the defect's at charges of +2, +1, 0, −1 and −2. The elements' energies are our DFT code's too, as the chemical potentials are. The structures, the spins, the orbitals that decide which states count and the relaxation that follows a capture are VASP's. So are r²SCAN's own gap and band edges above, and the energy by which the perfect crystal traps a carrier, which therefore compares only roughly with the energies here.", "The level (0/−2) takes more than one electron at once (negative U), and there the charge −1 lies 0.32 eV higher.", "At a charge of −2, it has 2 Hf at 2.07 to 2.13 Å, 1 Zr at 2.13 Å and 3 O at 2.35 to 2.51 Å, and one O atom has moved 0.9 Å away from it. At a charge of 0, it has 1 O at 1.50 Å, and one O atom has moved 0.8 Å away from it. At a charge of +1, with one unpaired electron and 64% of the atoms' spin on two O, it has 1 O at 1.45 Å. At a charge of +2, it has 2 O at 1.49 to 1.55 Å.", "From its element at 0 K, whatever else that would form, it costs 1.10 eV less.", "At a charge of 0 the defect can capture an electron from the conduction-band bottom, which frees 2.89 eV. The energy that the atoms then give to phonons is uncertain, since before they move the captured carrier may lie partly in a band, so it isn't given, and nor is what follows from it. Any error in HSE06's gap passes into these energies. This capture is at the level (0/−1), 2.62 eV above the valence-band top and 2.89 eV below the conduction-band bottom. That isn't among the levels above, since the state at a charge of −1 misses being stable by 0.32 eV where it comes nearest. In that state, with one unpaired electron and 84% of the atoms' spin on two O, it has 3 O at 2.06 to 2.45 Å, 2 Hf at 2.09 to 2.28 Å and 1 Zr at 2.23 Å. The electron is taken from its band's edge, though by this method it first traps itself in this crystal, by 0.29 eV, which would lower the zero-phonon line by as much.", "O₂ is taken as no richer than at 1000 K and 1 bar, and all else is at 0 K. With the Fermi level less than 1.83 eV below the conduction-band bottom its energy is below zero, so it would form until it had pushed the Fermi level back."]}, "run_times": {"this_property": ["Our DFT code, r²SCAN single point, 7 runs: from 18 s (24 atoms, 40 k-points) to 97 s (97 atoms, 1 k-point, spin-polarised, charged cell) on 4 vCPUs, summing to 8.3 min.", "Our DFT code, HSE06 single point with band energies (24 atoms, 18 k-points, bands at 2 k-points): 1.8 min on 16 vCPUs (AMD EPYC).", "Our DFT code, r²SCAN single point with band energies (24 atoms, 72 k-points, bands at 4 k-points): 12 s on 16 vCPUs (AMD EPYC).", "Our DFT code, r²SCAN DFPT Γ-point phonons, permittivity and Born charges with their ground state (24 atoms, 40 k-points, further k-points of its own for the field's response): 94 s on 16 vCPUs (AMD EPYC).", "pydefect, finite-size charge corrections, 17 runs: 2 to 4 s each on 4 vCPUs, summing to 46 s.", "Its runs, timed or not, include those on the perfect crystal, and any on an element, but not those behind its hull of competing phases."]}}